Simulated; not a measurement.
{"formula": "SrPd5Ge3", "space_group": "Cmcm", "property": "orbital make-up of the electronic states", "method": {"name": "r²SCAN, with Löwdin's projections of the states", "program": "our DFT code", "known_error": "In our tests on 61 crystals, our DFT code and VASP agreed within 0.05 eV on a centre and 1 point on a share nine times in ten, but another choice of orbitals often changes a share by 10 to 60% of itself, and typically moves a centre by 0.1 eV, or by 0.3 for an early metal's d and 0.7 for a metal's p."}, "notes": ["Our DFT code projects the states on free atoms' orbitals, made orthogonal by Löwdin's method, and our own script averages over energy, so counts and shares are approximate.", "A shell's centre is the mean energy of the middle 80% of its filled states, over all its element's atoms, and its marks are the means around their 10% and 90% points. Its count includes its share of the bonds, so a formally empty shell has one too.", "Energies are from the Fermi level, and states are counted down to −12 eV, or −17 for Ge 4s and Ge 4p. A shell may have gaps between its marks, so its centre is a mean and needn't be a level. Weight in a distant band can pull a mark far out, and the centre too.", "Densities of states are of both spins, and are converged to about 5%, except beside narrow peaks and in dips. Those at the Fermi level are averaged over about 0.1 eV, so beside a steep edge they take in its tail.", "The rest of the states lies in shells that aren't named, such as most elements' outer s, or in no orbital, as between the atoms. Most metals' empty p shells aren't projected on, so their neighbours' counts and shares take in part of that weight.", "The empty d shell of Sr is projected on for the shares, and not for the counts.", "The d shell of Sr is wide enough to take in part of the neighbours' states, so its weight at the Fermi level can be too high."], "caution": "The crystal's structure or ground state is in some doubt; see the notes after the results.", "values": {"filled_shells": {"Pd 4d": {"electrons_per_atom": 9.3, "centre_eV": -3.38, "lower_mark_eV": -5.3, "upper_mark_eV": -1.7}, "Ge 4s": {"electrons_per_atom": 1.5, "centre_eV": -9.0, "lower_mark_eV": -10.5, "upper_mark_eV": -2.5}, "Ge 4p": {"electrons_per_atom": 2.9, "centre_eV": -3.5, "lower_mark_eV": -5.8, "upper_mark_eV": -0.6}}, "states_at_the_fermi_level_per_eV_per_atom": 0.4, "mean_states_per_eV_per_atom_in_ranges_from_the_fermi_level": {"−1.5 to 0 eV": 0.48, "−0.3 to 0 eV": 0.43, "0 to 0.3 eV": 0.35, "0 to 1.5 eV": 0.36}, "shares_at_the_fermi_level_percent": {"Ge 4p": 41, "Pd 4d": 35, "Sr 4d": 10, "Ge 4s": 5, "the rest": 9}, "states_at_the_fermi_level_per_eV_per_atom_of_its_element": {"Sr 4d": 0.35, "Pd 4d": 0.25, "Ge 4s": 0.056, "Ge 4p": 0.49}}, "structure": {"cell": {"a": 3.964, "b": 12.974, "c": 12.843}, "sites": [["Sr", "4c", 0, 0.1557, 0.25], ["Pd", "4a", 0, 0, 0], ["Pd", "8f", 0, 0.2003, 0.5704], ["Pd", "8f", 0, 0.4477, 0.1441], ["Ge", "4c", 0, 0.8871, 0.25], ["Ge", "8f", 0, 0.3821, 0.5399]], "relaxed_in": "r²SCAN", "starting_structure": "a calculated one from the Alexandria database"}, "ground_state": {"method": "r²SCAN", "program": "our DFT code", "energy_above_hull_meV_per_atom": 27, "magnetic_order": "none"}, "notes_on_the_results": {"notes": ["Within 1.5 eV of the Fermi level the density of states, per eV and atom and averaged over about 0.1 eV, is highest (0.82) at the lower end of that range. Within 1.5 eV of the Fermi level it is lowest (0.30) at the upper end of that range.", "The remaining notes are on the crystal's structure and ground state.", "The crystal lies 27 meV per atom above another structure of this formula, one built by analogy with a form of CePd₅Ge₃, in space group Pnma."]}, "run_times": {"this_property": ["Our DFT code, r²SCAN single point with density of states, 2 runs (18 atoms, 243 k-points, 1,445-point k-mesh for the density of states): 89 to 95 s each on 16 vCPUs (AMD EPYC).", "Of these, the runs added for the analysis of the shells (methods run: r²SCAN) used 24 vCPU-minutes.", "Of these, the runs added for the analysis of the Fermi level (methods run: r²SCAN) used 25 vCPU-minutes.", "A calculation may also rest on runs that weren't added for it."]}}